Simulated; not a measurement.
{"formula": "Ca3Ti2O7", "space_group": "Imm2", "property": "effective masses", "method": {"name": "r²SCAN without spin–orbit coupling or phonons, as the bare bands' conductivity masses, averaged over each edge's carriers at 300 K", "program": "The DFT code and BoltzTraP2 26.3.1", "known_error": "In our tests against HSE06 with spin–orbit coupling, r²SCAN's mean masses were 8% off for the electrons of 12 semiconductors and 13% off for the holes of nine, which were mostly too light."}, "notes": ["A carrier's mass is the harmonic mean over directions.", "The distance to the next band is the least at one k-point, among the states within 0.1 eV of the edge.", "Values are capped at 50 mₑ. A heavier mass is only rough, and the interpolation's noise can make it far too light.", "Coordinates of k are in the reciprocal axes of the conventional cell.", "The remaining notes are on the crystal's structure and ground state.", "The gap in r²SCAN is typically 20 to 30% too narrow, by our tests."], "values": {"electron_mass_mₑ": 0.97, "electron_masses_by_direction_mₑ": {"along c": 0.53, "along a": 0.82, "along b": "over 50"}, "electron_density_of_states_mass_mₑ": 2.3, "effective_density_of_conduction_states_at_300_K_per_cm3": 8.5e+19, "conduction_bottom_at": "zone-boundary point k = (0, 1, 0)", "distance_to_the_next_conduction_band_eV": 0.03, "hole_mass_mₑ": 1.7, "hole_masses_by_direction_mₑ": {"along b": 1.1, "along c": 2.1, "along a": 2.6}, "hole_density_of_states_mass_mₑ": 2.8, "effective_density_of_valence_states_at_300_K_per_cm3": 1.2e+20, "valence_top_at": "zone-boundary point k = (0.5, 0, 0.5)", "distance_to_the_next_valence_band_eV": 0.05}, "structure": {"cell": {"a": 3.84, "b": 19.425, "c": 3.882}, "sites": [["Ca", "2a", 0, 0, 0], ["Ca", "4d", 0, 0.1851, 0.0416], ["Ti", "4d", 0, 0.3991, 0.0499], ["O", "2b", 0, 0.5, 0.0966], ["O", "4d", 0, 0.0986, 0.5791], ["O", "4d", 0, 0.3004, 0.0902], ["O", "4d", 0, 0.4007, 0.5739]], "relaxed_in": "r²SCAN", "starting_structure": "a calculated one from the Alexandria database"}, "ground_state": {"method": "r²SCAN", "program": "dft", "energy_above_hull_meV_per_atom": 45, "magnetic_order": "none"}, "notes_on_the_results": {"notes": ["Electrons, whose edge lies at the zone-boundary point k = (0, 1, 0): 0.53 mₑ along c, 0.82 along a and 320 along b, with a harmonic mean of 0.97. Their density-of-states mass, with all bands and valleys, is 2.26 mₑ. At the edge's own wavevector, the next band lies 0.03 eV higher. Among the states within 0.1 eV of the edge, that vertical distance is no smaller.", "The remaining notes are on the crystal's structure and ground state.", "Another structure of this formula, one from the Materials Project in space group Cmc2_1, lies 35 meV per atom below the crystal."]}, "run_times": {"this_property": ["r²SCAN single point with band energies, 2 runs (12 atoms, 60 k-points): 10 s (bands at 1 k-point) and 22 s (bands at 82 k-points) on 4 vCPUs (AMD EPYC).", "r²SCAN single point with band energies, 4 runs (12 atoms, 60 k-points): from 10 s (bands at 282 k-points) to 11 s (bands at 320 k-points) on 16 vCPUs (AMD EPYC), summing to 41 s.", "BoltzTraP2, band interpolation and Boltzmann transport (12 atoms, 8 bands, 580 irreducible k-points): 12 s on 4 vCPUs (AMD EPYC).", "Together these used 14 vCPU-minutes."]}}